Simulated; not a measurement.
{"formula": "Ti11O18", "space_group": "P1", "property": "orbital make-up of the electronic states", "method": {"name": "r²SCAN+U (U = 1.4 eV on Ti), with Löwdin's projections of the states", "program": "our DFT code", "known_error": "In our tests on eleven compounds of Cr to Ni, VASP's U, which acts on other orbitals than our DFT code's, gave the d states 1 to 9 points more of the valence edge, in one made the lowest empty state another band's, and moved the d states' centre up by up to 0.4 eV and the anion's p down by up to 0.6 in the five where those were compared, while another choice of orbitals often changes a share by 10 to 60% of itself."}, "notes": ["Our DFT code projects the states on free atoms' orbitals, made orthogonal by Löwdin's method, and our own script averages over energy, so counts and shares are approximate.", "A shell's centre is the mean energy of the middle 80% of its filled states, over all its element's atoms, and its marks are the means around their 10% and 90% points. Its count includes its share of the bonds, so a formally empty shell has one too.", "What a shell has below the lowest energy that is counted, as in the 2s bands of N, O and F, is left out, so its count can be short.", "Energies are from the valence-band top, and states are counted down to −12 eV. A shell may have gaps between its marks, so its centre is a mean and needn't be a level. Weight in a distant band can pull a mark far out, and the centre too.", "The U lowers the filled states of the shell that it acts on and raises the empty ones, so these figures depend on its size.", "The shares of the highest filled and the lowest empty state are means over any states that are degenerate with them. Those within 0.3 eV can differ, since a flatter band nearby can outweigh that state.", "The rest of the states lies in shells that aren't named, such as most elements' outer s, or in no orbital, as between the atoms. Most metals' empty p shells aren't projected on, so their neighbours' counts and shares take in part of that weight.", "The remaining notes are on the crystal's structure and ground state.", "r²SCAN+U can choose the wrong magnetic order, or give one to a crystal that really has none.", "A U can give moments to a compound with one d electron that really has none, as it does the metal SrVO₃, and VO₂, whose ions really pair."], "caution": "The crystal's structure or ground state is in some doubt; see the notes after the results.", "structure": {"cell": {"a": 5.517, "b": 7.548, "c": 8.842, "alpha": 113.27, "beta": 105.03, "gamma": 95.82}, "sites": [["Ti", "1a", 0, 0, 0], ["Ti", "1a", 0.0047, 0.495, 0.9945], ["Ti", "1a", 0.2622, 0.8775, 0.3459], ["Ti", "1a", 0.2665, 0.3868, 0.3393], ["Ti", "1a", 0.3359, 0.3374, 0.6632], ["Ti", "1a", 0.5766, 0.1899, 0.9806], ["Ti", "1a", 0.5955, 0.7074, 0.9918], ["Ti", "1a", 0.654, 0.6597, 0.3271], ["Ti", "1a", 0.6619, 0.1631, 0.3334], ["Ti", "1a", 0.9321, 0.0252, 0.6683], ["Ti", "1a", 0.9451, 0.5526, 0.6601], ["O", "1a", 0.0182, 0.3095, 0.1169], ["O", "1a", 0.0377, 0.3427, 0.4573], ["O", "1a", 0.0189, 0.3374, 0.7664], ["O", "1a", 0.2058, 0.0485, 0.5471], ["O", "1a", 0.2424, 0.0625, 0.8825], ["O", "1a", 0.2582, 0.0588, 0.2395], ["O", "1a", 0.341, 0.6203, 0.7766], ["O", "1a", 0.336, 0.6525, 0.4097], ["O", "1a", 0.369, 0.6745, 0.1342], ["O", "1a", 0.5615, 0.3607, 0.2184], ["O", "1a", 0.5688, 0.3712, 0.5255], ["O", "1a", 0.5949, 0.3955, 0.905], ["O", "1a", 0.651, 0.9681, 0.4373], ["O", "1a", 0.6899, 1.0088, 0.1036], ["O", "1a", 0.7255, 0.0341, 0.8139], ["O", "1a", 0.8888, 0.7242, 0.5524], ["O", "1a", 0.9133, 0.7132, 0.9017], ["O", "1a", 0.9086, 0.7099, 0.2014]], "relaxed_in": "r²SCAN+U (U = 1.4 eV on Ti)", "starting_structure": "a calculated one from the Materials Project"}, "values": {"filled_shells": {"Ti 3d": {"electrons_per_atom": 2.1, "centre_eV": -4.11, "lower_mark_eV": -6.8, "upper_mark_eV": -0.2}, "O 2p": {"electrons_per_atom": 5.0, "centre_eV": -5.11, "lower_mark_eV": -6.8, "upper_mark_eV": -3.5}}, "shares_within_0.3_eV_of_the_valence_band_top_percent": {"Ti 3d": 86, "O 2p": 12, "the rest": 2}, "shares_within_0.3_eV_of_the_conduction_band_bottom_percent": {"Ti 3d": 91, "O 2p": 7, "the rest": 2}, "shares_of_the_highest_filled_state_percent": {"Ti 3d": 84, "O 2p": 14, "the rest": 2}, "shares_of_the_lowest_empty_state_percent": {"Ti 3d": 92, "O 2p": 6, "the rest": 2}}, "ground_state": {"method": "r²SCAN+U", "program": "our DFT code", "energy_above_hull_meV_per_atom": 37, "magnetic_order": "ferrimagnetic"}, "notes_on_the_results": {"notes": ["The remaining notes are on the crystal's structure and ground state.", "Its opposed Ti moments are equal, as in an antiferromagnet, and it counts as ferrimagnetic only because no symmetry relates their sites.", "The electrons with a U may settle in several states, and this is the lowest that a search found in this cell."]}, "run_times": {"this_property": ["Our DFT code, r²SCAN+U single point with density of states (29 atoms, 120 k-points, 792-point k-mesh for the density of states, spin-polarised): 11 min on 16 vCPUs (AMD EPYC)."]}}